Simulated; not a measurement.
{"material": "amorphous In₀.₅Ta₀.₅O₁.₇₁N₀.₁₉ on 4H-SiC", "family": "amorphous insulators on GaN and silicon carbide", "design": {"channel": "4H-SiC", "host": "In", "guest": "Ta", "share": 0.5, "nitrogen": 0.1}, "what": "one periodic stack of amorphous In₀.₅Ta₀.₅O₁.₇₁N₀.₁₉ and 4H-SiC(0001), with two interfaces", "formula": "In17Ta17C120H24N8O68Si120", "method": "Quenched from the melt with the learned potential PET-MAD, and partly relaxed in r²SCAN with the channel's inner planes held. The barriers use this stack's line-up, HSE06 edges for the channel, and dielectric-dependent PBE0 edges for the vibrating glass. The channel is two mirrored halves, whose backs are capped with hydrogen and face each other across a gap.", "check_against_measurements": {"summary": "Barriers for holes were compared with 18 photoemission values from three groups, mostly of simple oxides on GaN. A change of insulator within one group's values was 0.63 eV off, against 1.03 eV for predicting no change, but among the metal oxides alone it was hardly better than predicting no change. Barriers for electrons failed the same check (1.6 eV off, no better than no change), and oxynitrides, the interface's own dipole and the other properties are unchecked.", "properties": {"barrier for holes": {"bar": "missed, with an error in a change of 0.63 eV, where 0.5 was allowed and predicting no change gives 1.03", "least_change_taken_as_resolved": "0.65 eV"}}, "failed": {"barrier for electrons": "an error in a change of 1.63 eV, against a bar of 0.50 and 1.60 for predicting no change"}}, "caveats": ["By our own rule, a cell is partly crystallised if its cations' strongest Bragg peak is over half a perfect crystal's. Glassy ones have 0.15 to 0.4 of it, and some lie between.", "The hybrid's gaps of these glasses can miss those of real films by about 2 eV either way. Silica's is 9.9 eV against a measured 8.9 (Afanas'ev and Stesmans, 2000), and MgO's barriers on GaN are 2.3 eV for holes and 0.1 for electrons, against a measured 1.2 and 2.8 (Supardan and colleagues, 2019)."], "caution": "Some of these results are doubtful; see the notes after them.", "quench_ps": 13.8, "partly_crystallised": false, "strongest_bragg_peak_of_the_cations": 0.363, "barriers_ev": {"electrons": -0.901, "holes": 1.915}, "r2scan_gap_at_one_k_point_ev": 1.553, "largest_force_left_ev_angstrom": 0.307, "structure_from_learned_potential": {"lattice_angstrom": [[9.228, 5.328, 0.0], [-9.228, 5.328, 0.0], [0.0, 0.0, 45.143]], "sites_fractional": [["Si", 0.0033, 0.5059, 0.6082], ["Si", 0.1667, 0.8352, 0.6054], ["Si", 0.9993, 0.0043, 0.6089], ["Si", 0.1638, 0.3339, 0.6075], ["Si", 0.3312, 0.669, 0.6059], ["Si", 0.3293, 0.1642, 0.6074], ["Si", 0.4974, 0.498, 0.6064], ["Si", 0.6645, 0.8312, 0.6073], ["Si", 0.5002, 0.9974, 0.6074], ["Si", 0.6623, 0.33, 0.6075], ["Si", 0.8264, 0.6624, 0.6093], ["Si", 0.8354, 0.1712, 0.6079], ["C", 0.166, 0.6681, 0.592], ["C", 0.3342, 0.0002, 0.5926], ["C", 0.1641, 0.1675, 0.5934], ["C", 0.3316, 0.5007, 0.5937], ["C", 0.4998, 0.832, 0.5928], ["C", 0.4973, 0.3323, 0.5929], ["C", 0.6651, 0.6651, 0.5931], ["C", 0.8315, 0.0009, 0.5941], ["C", 0.6667, 0.1662, 0.5937], ["C", 0.8327, 0.5001, 0.5947], ["C", 0.995, 0.8327, 0.5951], ["C", 1.0, 0.3378, 0.5933], ["Si", 0.1664, 0.6666, 0.5509], ["Si", 0.3338, 0.0003, 0.5513], ["Si", 0.1659, 0.1666, 0.5517], ["Si", 0.3329, 0.4998, 0.5515], ["Si", 0.5001, 0.8332, 0.5512], ["Si", 0.4994, 0.333, 0.5514], ["Si", 0.6668, 0.6663, 0.5515], ["Si", 0.8331, 0.0003, 0.552], ["Si", 0.6667, 0.1666, 0.5517], ["Si", 0.8334, 0.5002, 0.5521], ["Si", 0.9983, 0.8331, 0.5522], ["Si", 0.9998, 0.3343, 0.5516], ["C", 0.1667, 0.5, 0.5375], ["C", 0.3333, 0.8333, 0.5375], ["C", 0.1667, 1.0, 0.5375], ["C", 0.3333, 0.3333, 0.5375], ["C", 0.5, 0.6667, 0.5375], ["C", 0.5, 0.1667, 0.5375], ["C", 0.6667, 0.5, 0.5375], ["C", 0.8333, 0.8333, 0.5375], ["C", 0.6667, 1.0, 0.5375], ["C", 0.8333, 0.3333, 0.5375], ["C", 0.0, 0.6667, 0.5375], ["C", 0.0, 0.1667, 0.5375], ["Si", 0.1667, 0.5, 0.4955], ["Si", 0.3333, 0.8333, 0.4955], ["Si", 0.1667, 1.0, 0.4955], ["Si", 0.3333, 0.3333, 0.4955], ["Si", 0.5, 0.6667, 0.4955], ["Si", 0.5, 0.1667, 0.4955], ["Si", 0.6667, 0.5, 0.4955], ["Si", 0.8333, 0.8333, 0.4955], ["Si", 0.6667, 1.0, 0.4955], ["Si", 0.8333, 0.3333, 0.4955], ["Si", 0.0, 0.6667, 0.4955], ["Si", 0.0, 0.1667, 0.4955], ["C", 0.1667, 0.6667, 0.4815], ["C", 0.3333, 0.0, 0.4815], ["C", 0.1667, 0.1667, 0.4815], ["C", 0.3333, 0.5, 0.4815], ["C", 0.5, 0.8333, 0.4815], ["C", 0.5, 0.3333, 0.4815], ["C", 0.6667, 0.6667, 0.4815], ["C", 0.8333, 0.0, 0.4815], ["C", 0.6667, 0.1667, 0.4815], ["C", 0.8333, 0.5, 0.4815], ["C", 0.0, 0.8333, 0.4815], ["C", 0.0, 0.3333, 0.4815], ["Si", 0.1667, 0.6667, 0.4397], ["Si", 0.3333, 0.0, 0.4397], ["Si", 0.1667, 0.1667, 0.4397], ["Si", 0.3333, 0.5, 0.4397], ["Si", 0.5, 0.8333, 0.4397], ["Si", 0.5, 0.3333, 0.4397], ["Si", 0.6667, 0.6667, 0.4397], ["Si", 0.8333, 0.0, 0.4397], ["Si", 0.6667, 0.1667, 0.4397], ["Si", 0.8333, 0.5, 0.4397], ["Si", 0.0, 0.8333, 0.4397], ["Si", 0.0, 0.3333, 0.4397], ["C", 1.0, 0.5, 0.4259], ["C", 0.1667, 0.8333, 0.4259], ["C", 0.0, 0.0, 0.4259], ["C", 0.1667, 0.3333, 0.4259], ["C", 0.3333, 0.6667, 0.4259], ["C", 0.3333, 0.1667, 0.4259], ["C", 0.5, 0.5, 0.4259], ["C", 0.6667, 0.8333, 0.4259], ["C", 0.5, 1.0, 0.4259], ["C", 0.6667, 0.3333, 0.4259], ["C", 0.8333, 0.6667, 0.4259], ["C", 0.8333, 0.1667, 0.4259], ["Si", 1.0, 0.5, 0.384], ["Si", 0.1667, 0.8333, 0.384], ["Si", 0.0, 0.0, 0.384], ["Si", 0.1667, 0.3333, 0.384], ["Si", 0.3333, 0.6667, 0.384], ["Si", 0.3333, 0.1667, 0.384], ["Si", 0.5, 0.5, 0.384], ["Si", 0.6667, 0.8333, 0.384], ["Si", 0.5, 1.0, 0.384], ["Si", 0.6667, 0.3333, 0.384], ["Si", 0.8333, 0.6667, 0.384], ["Si", 0.8333, 0.1667, 0.384], ["C", 0.1667, 0.6667, 0.37], ["C", 0.3333, 0.0, 0.37], ["C", 0.1667, 0.1667, 0.37], ["C", 0.3333, 0.5, 0.37], ["C", 0.5, 0.8333, 0.37], ["C", 0.5, 0.3333, 0.37], ["C", 0.6667, 0.6667, 0.37], ["C", 0.8333, 0.0, 0.37], ["C", 0.6667, 0.1667, 0.37], ["C", 0.8333, 0.5, 0.37], ["C", 0.0, 0.8333, 0.37], ["C", 0.0, 0.3333, 0.37], ["H", 0.1667, 0.6667, 0.3463], ["H", 0.3333, 0.0, 0.3463], ["H", 0.1667, 0.1667, 0.3463], ["H", 0.3333, 0.5, 0.3463], ["H", 0.5, 0.8333, 0.3463], ["H", 0.5, 0.3333, 0.3463], ["H", 0.6667, 0.6667, 0.3463], ["H", 0.8333, 0.0, 0.3463], ["H", 0.6667, 0.1667, 0.3463], ["H", 0.8333, 0.5, 0.3463], ["H", 0.0, 0.8333, 0.3463], ["H", 0.0, 0.3333, 0.3463], ["Si", 0.0015, 0.5065, 0.998], ["Si", 0.1705, 0.8431, 0.9993], ["Si", 0.0013, 0.0042, 0.9992], ["Si", 0.1679, 0.3413, 0.0], ["Si", 0.3384, 0.6753, 0.0005], ["Si", 0.3363, 0.1705, 0.0005], ["Si", 0.5031, 0.5035, 0.0021], ["Si", 0.6678, 0.8388, 0.0005], ["Si", 0.5033, 0.0104, 0.9996], ["Si", 0.6703, 0.3392, 0.0014], ["Si", 0.8344, 0.6754, 0.9987], ["Si", 0.8378, 0.173, 0.999], ["C", 0.17, 0.6733, 0.0129], ["C", 0.3357, 0.0054, 0.0147], ["C", 0.1681, 0.1716, 0.0128], ["C", 0.3361, 0.5059, 0.0141], ["C", 0.503, 0.8412, 0.0136], ["C", 0.501, 0.3367, 0.0147], ["C", 0.6686, 0.672, 0.0142], ["C", 0.8354, 0.0036, 0.0134], ["C", 0.6714, 0.1724, 0.0142], ["C", 0.8363, 0.5087, 0.013], ["C", 0.0011, 0.8386, 0.0136], ["C", 0.0022, 0.3403, 0.0138], ["Si", 0.1671, 0.6677, 0.0551], ["Si", 0.3336, 0.0007, 0.0559], ["Si", 0.1665, 0.167, 0.0554], ["Si", 0.3333, 0.5009, 0.0559], ["Si", 0.5004, 0.835, 0.0557], ["Si", 0.4999, 0.3334, 0.0562], ["Si", 0.6676, 0.6677, 0.0559], ["Si", 0.8338, 0.0005, 0.0554], ["Si", 0.6678, 0.1675, 0.0557], ["Si", 0.8344, 0.5019, 0.0552], ["Si", 1.0, 0.8341, 0.0554], ["Si", 0.0, 0.3347, 0.0553], ["C", 0.1667, 0.5, 0.0696], ["C", 0.3333, 0.8333, 0.0696], ["C", 0.1667, 1.0, 0.0696], ["C", 0.3333, 0.3333, 0.0696], ["C", 0.5, 0.6667, 0.0696], ["C", 0.5, 0.1667, 0.0696], ["C", 0.6667, 0.5, 0.0696], ["C", 0.8333, 0.8333, 0.0696], ["C", 0.6667, 1.0, 0.0696], ["C", 0.8333, 0.3333, 0.0696], ["C", 0.0, 0.6667, 0.0696], ["C", 0.0, 0.1667, 0.0696], ["Si", 0.1667, 0.5, 0.1115], ["Si", 0.3333, 0.8333, 0.1115], ["Si", 0.1667, 1.0, 0.1115], ["Si", 0.3333, 0.3333, 0.1115], ["Si", 0.5, 0.6667, 0.1115], ["Si", 0.5, 0.1667, 0.1115], ["Si", 0.6667, 0.5, 0.1115], ["Si", 0.8333, 0.8333, 0.1115], ["Si", 0.6667, 1.0, 0.1115], ["Si", 0.8333, 0.3333, 0.1115], ["Si", 0.0, 0.6667, 0.1115], ["Si", 0.0, 0.1667, 0.1115], ["C", 0.1667, 0.6667, 0.1255], ["C", 0.3333, 0.0, 0.1255], ["C", 0.1667, 0.1667, 0.1255], ["C", 0.3333, 0.5, 0.1255], ["C", 0.5, 0.8333, 0.1255], ["C", 0.5, 0.3333, 0.1255], ["C", 0.6667, 0.6667, 0.1255], ["C", 0.8333, 0.0, 0.1255], ["C", 0.6667, 0.1667, 0.1255], ["C", 0.8333, 0.5, 0.1255], ["C", 0.0, 0.8333, 0.1255], ["C", 0.0, 0.3333, 0.1255], ["Si", 0.1667, 0.6667, 0.1673], ["Si", 0.3333, 0.0, 0.1673], ["Si", 0.1667, 0.1667, 0.1673], ["Si", 0.3333, 0.5, 0.1673], ["Si", 0.5, 0.8333, 0.1673], ["Si", 0.5, 0.3333, 0.1673], ["Si", 0.6667, 0.6667, 0.1673], ["Si", 0.8333, 0.0, 0.1673], ["Si", 0.6667, 0.1667, 0.1673], ["Si", 0.8333, 0.5, 0.1673], ["Si", 0.0, 0.8333, 0.1673], ["Si", 0.0, 0.3333, 0.1673], ["C", 1.0, 0.5, 0.1811], ["C", 0.1667, 0.8333, 0.1811], ["C", 0.0, 0.0, 0.1811], ["C", 0.1667, 0.3333, 0.1811], ["C", 0.3333, 0.6667, 0.1811], ["C", 0.3333, 0.1667, 0.1811], ["C", 0.5, 0.5, 0.1811], ["C", 0.6667, 0.8333, 0.1811], ["C", 0.5, 1.0, 0.1811], ["C", 0.6667, 0.3333, 0.1811], ["C", 0.8333, 0.6667, 0.1811], ["C", 0.8333, 0.1667, 0.1811], ["Si", 1.0, 0.5, 0.2231], ["Si", 0.1667, 0.8333, 0.2231], ["Si", 0.0, 0.0, 0.2231], ["Si", 0.1667, 0.3333, 0.2231], ["Si", 0.3333, 0.6667, 0.2231], ["Si", 0.3333, 0.1667, 0.2231], ["Si", 0.5, 0.5, 0.2231], ["Si", 0.6667, 0.8333, 0.2231], ["Si", 0.5, 1.0, 0.2231], ["Si", 0.6667, 0.3333, 0.2231], ["Si", 0.8333, 0.6667, 0.2231], ["Si", 0.8333, 0.1667, 0.2231], ["C", 0.1667, 0.6667, 0.2371], ["C", 0.3333, 0.0, 0.2371], ["C", 0.1667, 0.1667, 0.2371], ["C", 0.3333, 0.5, 0.2371], ["C", 0.5, 0.8333, 0.2371], ["C", 0.5, 0.3333, 0.2371], ["C", 0.6667, 0.6667, 0.2371], ["C", 0.8333, 0.0, 0.2371], ["C", 0.6667, 0.1667, 0.2371], ["C", 0.8333, 0.5, 0.2371], ["C", 0.0, 0.8333, 0.2371], ["C", 0.0, 0.3333, 0.2371], ["H", 0.1667, 0.6667, 0.2608], ["H", 0.3333, 0.0, 0.2608], ["H", 0.1667, 0.1667, 0.2608], ["H", 0.3333, 0.5, 0.2608], ["H", 0.5, 0.8333, 0.2608], ["H", 0.5, 0.3333, 0.2608], ["H", 0.6667, 0.6667, 0.2608], ["H", 0.8333, 0.0, 0.2608], ["H", 0.6667, 0.1667, 0.2608], ["H", 0.8333, 0.5, 0.2608], ["H", 0.0, 0.8333, 0.2608], ["H", 0.0, 0.3333, 0.2608], ["O", 0.7044, 0.9584, 0.7632], ["O", 0.4501, 0.7136, 0.863], ["O", 0.751, 0.4797, 0.7045], ["Ta", 0.8061, 0.3546, 0.7219], ["O", 0.9867, 0.3381, 0.8977], ["O", 0.7975, 0.6428, 0.6466], ["O", 0.9618, 0.3696, 0.6963], ["N", 0.171, 0.8672, 0.9621], ["N", 0.6474, 0.3309, 0.645], ["O", 0.7949, 0.3402, 0.8652], ["Ta", 0.5044, 0.6474, 0.9406], ["Ta", 0.6402, 0.4671, 0.6683], ["O", 0.8863, 0.0805, 0.6971], ["O", 0.6208, 0.8396, 0.8166], ["Ta", 0.6144, 0.7046, 0.8499], ["O", 0.1818, 0.8438, 0.845], ["In", 0.4146, 0.8709, 0.8471], ["In", 0.4661, 0.6593, 0.6725], ["O", 0.5034, 0.984, 0.6431], ["O", 0.454, 0.868, 0.7413], ["O", 0.9863, 0.4563, 0.7526], ["O", 0.3449, 0.4081, 0.806], ["In", 0.8302, 0.0122, 0.8008], ["N", 0.5784, 0.3414, 0.8081], ["Ta", 0.0054, 0.248, 0.6747], ["Ta", 0.1947, 0.2208, 0.8223], ["O", 0.2881, 0.6584, 0.78], ["O", 0.9135, 0.8606, 0.7973], ["O", 0.9091, 0.5699, 0.8071], ["Ta", 0.7697, 0.1613, 0.8866], ["O", 0.3574, 0.0437, 0.9134], ["O", 0.5167, 0.3324, 0.9142], ["In", 0.2328, 0.9153, 0.7976], ["O", 0.8458, 0.1683, 0.9637], ["O", 0.344, 0.1685, 0.9638], ["Ta", 0.1008, 0.8737, 0.7193], ["O", 0.514, 0.5224, 0.6997], ["O", 0.6814, 0.1868, 0.9178], ["O", 0.7953, 0.1907, 0.8127], ["Ta", 0.0127, 0.8495, 0.8638], ["O", 0.4226, 0.3561, 0.7517], ["In", 0.0045, 0.685, 0.938], ["O", 0.6566, 0.8156, 0.6435], ["Ta", 0.9051, 0.6984, 0.7806], ["O", 0.5359, 0.6509, 0.7655], ["Ta", 0.5284, 0.1954, 0.9379], ["O", 0.6561, 0.618, 0.8157], ["In", 0.6673, 0.0031, 0.7205], ["O", 0.269, 0.1187, 0.803], ["O", 0.3226, 0.6751, 0.6427], ["Ta", 0.1686, 0.6932, 0.6697], ["O", 0.6567, 0.8242, 0.9636], ["O", 0.0041, 0.011, 0.9616], ["In", 0.4378, 0.0919, 0.6691], ["O", 0.9084, 0.6185, 0.8653], ["O", 0.8129, 0.8126, 0.8605], ["Ta", 0.1944, 0.0149, 0.9335], ["O", 0.0381, 0.2094, 0.8003], ["O", 0.2807, 0.6405, 0.6972], ["O", 0.5121, 0.5128, 0.9651], ["O", 0.0298, 0.5366, 0.6447], ["O", 0.5002, 0.5024, 0.6434], ["In", 0.835, 0.8832, 0.6737], ["In", 0.1667, 0.5218, 0.9362], ["In", 0.0094, 0.1978, 0.9352], ["O", 0.7121, 0.2641, 0.7568], ["O", 0.187, 0.3136, 0.7003], ["O", 0.8591, 0.1901, 0.6438], ["O", 0.1728, 0.3537, 0.9637], ["O", 0.0744, 0.0302, 0.8475], ["O", 0.6327, 0.8137, 0.7004], ["O", 0.1532, 0.3358, 0.6435], ["In", 0.6759, 0.6814, 0.7285], ["O", 0.9967, 0.0161, 0.645], ["In", 0.3652, 0.3588, 0.8928], ["O", 0.2145, 0.0867, 0.7242], ["In", 0.1886, 0.6355, 0.7393], ["N", 0.906, 0.822, 0.7132], ["O", 0.505, 0.033, 0.9643], ["In", 0.6015, 0.1667, 0.7961], ["N", 0.0228, 0.8648, 0.9073], ["O", 0.2299, 0.309, 0.8589], ["O", 0.8333, 0.6935, 0.962], ["O", 0.6711, 0.1795, 0.7019], ["In", 0.9682, 0.3869, 0.797], ["In", 0.8342, 0.8635, 0.9298], ["O", 0.7327, 0.574, 0.7604], ["O", 0.1212, 0.6314, 0.9012], ["Ta", 0.5216, 0.4632, 0.7875], ["Ta", 0.9992, 0.4959, 0.8718], ["O", 0.0813, 0.4863, 0.8372], ["O", 0.052, 0.6683, 0.7042], ["N", 0.4417, 0.9457, 0.8028], ["N", 0.0982, 0.7946, 0.7597], ["O", 0.6116, 0.0292, 0.8662], ["O", 0.8448, 0.0477, 0.9054], ["O", 0.3195, 0.152, 0.6426], ["O", 0.6538, 0.3356, 0.9658], ["N", 0.9989, 0.5113, 0.9604], ["Ta", 0.4887, 0.8008, 0.7769], ["Ta", 0.3343, 0.2868, 0.7152], ["O", 0.3584, 0.6781, 0.9633], ["O", 0.1682, 0.8256, 0.6414], ["O", 0.1826, 0.1816, 0.9172], ["O", 0.4724, 0.275, 0.6916], ["O", 0.3452, 0.5258, 0.9157], ["In", 0.707, 0.4655, 0.8434], ["O", 0.2639, 0.9031, 0.692], ["O", 0.64, 0.7182, 0.9103], ["O", 0.556, 0.5148, 0.8659]]}, "structure_after_r2scan": {"lattice_angstrom": [[9.228, 5.328, 0.0], [-9.228, 5.328, 0.0], [0.0, 0.0, 45.143]], "sites_fractional": [["Si", 0.0028, 0.5027, 0.6074], ["Si", 0.1697, 0.8321, 0.6059], ["Si", 0.0016, 0.0038, 0.6083], ["Si", 0.1668, 0.3328, 0.6073], ["Si", 0.3336, 0.6677, 0.6058], ["Si", 0.3298, 0.1644, 0.6068], ["Si", 0.5016, 0.497, 0.6061], ["Si", 0.6658, 0.8295, 0.607], ["Si", 0.5028, 0.9972, 0.6073], ["Si", 0.662, 0.3281, 0.6074], ["Si", 0.8305, 0.6622, 0.6074], ["Si", 0.8367, 0.1684, 0.6082], ["C", 0.1671, 0.6658, 0.5921], ["C", 0.3351, 0.9992, 0.5929], ["C", 0.1652, 0.1669, 0.5929], ["C", 0.3344, 0.4998, 0.5939], ["C", 0.5011, 0.8312, 0.5928], ["C", 0.4978, 0.3303, 0.5925], ["C", 0.6677, 0.6646, 0.5926], ["C", 0.833, 0.9993, 0.594], ["C", 0.669, 0.1654, 0.5939], ["C", 0.8334, 0.4979, 0.5941], ["C", 0.9995, 0.8327, 0.5952], ["C", 0.0013, 0.3356, 0.5937], ["Si", 0.1667, 0.6663, 0.5508], ["Si", 0.3339, 1.0, 0.5514], ["Si", 0.166, 0.1666, 0.5514], ["Si", 0.3334, 0.4996, 0.5515], ["Si", 0.5003, 0.8331, 0.5512], ["Si", 0.4995, 0.3326, 0.5512], ["Si", 0.6671, 0.6662, 0.5511], ["Si", 0.8332, 0.0001, 0.5518], ["Si", 0.6673, 0.1665, 0.5518], ["Si", 0.8333, 0.4995, 0.5517], ["Si", 0.9996, 0.8334, 0.5519], ["Si", 0.9999, 0.3337, 0.5516], ["C", 0.1667, 0.5, 0.5375], ["C", 0.3333, 0.8333, 0.5375], ["C", 0.1667, 1.0, 0.5375], ["C", 0.3333, 0.3333, 0.5375], ["C", 0.5, 0.6667, 0.5375], ["C", 0.5, 0.1667, 0.5375], ["C", 0.6667, 0.5, 0.5375], ["C", 0.8333, 0.8333, 0.5375], ["C", 0.6667, 1.0, 0.5375], ["C", 0.8333, 0.3333, 0.5375], ["C", 0.0, 0.6667, 0.5375], ["C", 0.0, 0.1667, 0.5375], ["Si", 0.1667, 0.5, 0.4955], ["Si", 0.3333, 0.8333, 0.4955], ["Si", 0.1667, 1.0, 0.4955], ["Si", 0.3333, 0.3333, 0.4955], ["Si", 0.5, 0.6667, 0.4955], ["Si", 0.5, 0.1667, 0.4955], ["Si", 0.6667, 0.5, 0.4955], ["Si", 0.8333, 0.8333, 0.4955], ["Si", 0.6667, 1.0, 0.4955], ["Si", 0.8333, 0.3333, 0.4955], ["Si", 0.0, 0.6667, 0.4955], ["Si", 0.0, 0.1667, 0.4955], ["C", 0.1667, 0.6667, 0.4815], ["C", 0.3333, 0.0, 0.4815], ["C", 0.1667, 0.1667, 0.4815], ["C", 0.3333, 0.5, 0.4815], ["C", 0.5, 0.8333, 0.4815], ["C", 0.5, 0.3333, 0.4815], ["C", 0.6667, 0.6667, 0.4815], ["C", 0.8333, 0.0, 0.4815], ["C", 0.6667, 0.1667, 0.4815], ["C", 0.8333, 0.5, 0.4815], ["C", 0.0, 0.8333, 0.4815], ["C", 0.0, 0.3333, 0.4815], ["Si", 0.1667, 0.6667, 0.4397], ["Si", 0.3333, 0.0, 0.4397], ["Si", 0.1667, 0.1667, 0.4397], ["Si", 0.3333, 0.5, 0.4397], ["Si", 0.5, 0.8333, 0.4397], ["Si", 0.5, 0.3333, 0.4397], ["Si", 0.6667, 0.6667, 0.4397], ["Si", 0.8333, 0.0, 0.4397], ["Si", 0.6667, 0.1667, 0.4397], ["Si", 0.8333, 0.5, 0.4397], ["Si", 0.0, 0.8333, 0.4397], ["Si", 0.0, 0.3333, 0.4397], ["C", 1.0, 0.5, 0.4259], ["C", 0.1667, 0.8333, 0.4259], ["C", 0.0, 0.0, 0.4259], ["C", 0.1667, 0.3333, 0.4259], ["C", 0.3333, 0.6667, 0.4259], ["C", 0.3333, 0.1667, 0.4259], ["C", 0.5, 0.5, 0.4259], ["C", 0.6667, 0.8333, 0.4259], ["C", 0.5, 1.0, 0.4259], ["C", 0.6667, 0.3333, 0.4259], ["C", 0.8333, 0.6667, 0.4259], ["C", 0.8333, 0.1667, 0.4259], ["Si", 1.0, 0.5, 0.384], ["Si", 0.1667, 0.8333, 0.384], ["Si", 0.0, 0.0, 0.384], ["Si", 0.1667, 0.3333, 0.384], ["Si", 0.3333, 0.6667, 0.384], ["Si", 0.3333, 0.1667, 0.384], ["Si", 0.5, 0.5, 0.384], ["Si", 0.6667, 0.8333, 0.384], ["Si", 0.5, 1.0, 0.384], ["Si", 0.6667, 0.3333, 0.384], ["Si", 0.8333, 0.6667, 0.384], ["Si", 0.8333, 0.1667, 0.384], ["C", 0.1667, 0.6667, 0.37], ["C", 0.3333, 0.0, 0.37], ["C", 0.1667, 0.1667, 0.37], ["C", 0.3333, 0.5, 0.37], ["C", 0.5, 0.8333, 0.37], ["C", 0.5, 0.3333, 0.37], ["C", 0.6667, 0.6667, 0.37], ["C", 0.8333, 0.0, 0.37], ["C", 0.6667, 0.1667, 0.37], ["C", 0.8333, 0.5, 0.37], ["C", 0.0, 0.8333, 0.37], ["C", 0.0, 0.3333, 0.37], ["H", 0.1667, 0.6667, 0.3463], ["H", 0.3333, 0.0, 0.3463], ["H", 0.1667, 0.1667, 0.3463], ["H", 0.3333, 0.5, 0.3463], ["H", 0.5, 0.8333, 0.3463], ["H", 0.5, 0.3333, 0.3463], ["H", 0.6667, 0.6667, 0.3463], ["H", 0.8333, 0.0, 0.3463], ["H", 0.6667, 0.1667, 0.3463], ["H", 0.8333, 0.5, 0.3463], ["H", 0.0, 0.8333, 0.3463], ["H", 0.0, 0.3333, 0.3463], ["Si", 0.9974, 0.5007, 0.9982], ["Si", 0.1664, 0.8372, 0.9993], ["Si", 0.9977, 0.9989, 0.9994], ["Si", 0.1644, 0.3357, 0.0001], ["Si", 0.3349, 0.6709, 0.0008], ["Si", 0.3322, 0.1653, 0.0002], ["Si", 0.4998, 0.4989, 0.0023], ["Si", 0.6644, 0.8341, 0.0007], ["Si", 0.4998, 0.0047, 0.0], ["Si", 0.6662, 0.3338, 0.0011], ["Si", 0.8307, 0.6701, 0.9991], ["Si", 0.8339, 0.168, 0.9991], ["C", 0.1665, 0.6685, 0.0128], ["C", 0.3323, 0.001, 0.0145], ["C", 0.1652, 0.1673, 0.0127], ["C", 0.333, 0.5017, 0.0139], ["C", 0.5, 0.837, 0.0137], ["C", 0.4978, 0.3322, 0.0144], ["C", 0.6653, 0.6678, 0.0143], ["C", 0.8324, 0.9994, 0.0133], ["C", 0.6682, 0.1684, 0.0142], ["C", 0.8323, 0.5033, 0.0129], ["C", 0.998, 0.8341, 0.0137], ["C", 0.9991, 0.3356, 0.0138], ["Si", 0.1666, 0.6669, 0.0552], ["Si", 0.3329, 0.9999, 0.0558], ["Si", 0.1661, 0.1662, 0.0554], ["Si", 0.3327, 0.5001, 0.0559], ["Si", 0.5, 0.8343, 0.0558], ["Si", 0.4993, 0.3326, 0.0561], ["Si", 0.6671, 0.6671, 0.056], ["Si", 0.8332, 0.9996, 0.0555], ["Si", 0.6673, 0.1669, 0.0557], ["Si", 0.8336, 0.5007, 0.0553], ["Si", 0.9994, 0.8334, 0.0555], ["Si", 0.9995, 0.3339, 0.0554], ["C", 0.1667, 0.5, 0.0696], ["C", 0.3333, 0.8333, 0.0696], ["C", 0.1667, 1.0, 0.0696], ["C", 0.3333, 0.3333, 0.0696], ["C", 0.5, 0.6667, 0.0696], ["C", 0.5, 0.1667, 0.0696], ["C", 0.6667, 0.5, 0.0696], ["C", 0.8333, 0.8333, 0.0696], ["C", 0.6667, 1.0, 0.0696], ["C", 0.8333, 0.3333, 0.0696], ["C", 0.0, 0.6667, 0.0696], ["C", 0.0, 0.1667, 0.0696], ["Si", 0.1667, 0.5, 0.1115], ["Si", 0.3333, 0.8333, 0.1115], ["Si", 0.1667, 1.0, 0.1115], ["Si", 0.3333, 0.3333, 0.1115], ["Si", 0.5, 0.6667, 0.1115], ["Si", 0.5, 0.1667, 0.1115], ["Si", 0.6667, 0.5, 0.1115], ["Si", 0.8333, 0.8333, 0.1115], ["Si", 0.6667, 1.0, 0.1115], ["Si", 0.8333, 0.3333, 0.1115], ["Si", 0.0, 0.6667, 0.1115], ["Si", 0.0, 0.1667, 0.1115], ["C", 0.1667, 0.6667, 0.1255], ["C", 0.3333, 0.0, 0.1255], ["C", 0.1667, 0.1667, 0.1255], ["C", 0.3333, 0.5, 0.1255], ["C", 0.5, 0.8333, 0.1255], ["C", 0.5, 0.3333, 0.1255], ["C", 0.6667, 0.6667, 0.1255], ["C", 0.8333, 0.0, 0.1255], ["C", 0.6667, 0.1667, 0.1255], ["C", 0.8333, 0.5, 0.1255], ["C", 0.0, 0.8333, 0.1255], ["C", 0.0, 0.3333, 0.1255], ["Si", 0.1667, 0.6667, 0.1673], ["Si", 0.3333, 0.0, 0.1673], ["Si", 0.1667, 0.1667, 0.1673], ["Si", 0.3333, 0.5, 0.1673], ["Si", 0.5, 0.8333, 0.1673], ["Si", 0.5, 0.3333, 0.1673], ["Si", 0.6667, 0.6667, 0.1673], ["Si", 0.8333, 0.0, 0.1673], ["Si", 0.6667, 0.1667, 0.1673], ["Si", 0.8333, 0.5, 0.1673], ["Si", 0.0, 0.8333, 0.1673], ["Si", 0.0, 0.3333, 0.1673], ["C", 1.0, 0.5, 0.1811], ["C", 0.1667, 0.8333, 0.1811], ["C", 0.0, 0.0, 0.1811], ["C", 0.1667, 0.3333, 0.1811], ["C", 0.3333, 0.6667, 0.1811], ["C", 0.3333, 0.1667, 0.1811], ["C", 0.5, 0.5, 0.1811], ["C", 0.6667, 0.8333, 0.1811], ["C", 0.5, 1.0, 0.1811], ["C", 0.6667, 0.3333, 0.1811], ["C", 0.8333, 0.6667, 0.1811], ["C", 0.8333, 0.1667, 0.1811], ["Si", 1.0, 0.5, 0.2231], ["Si", 0.1667, 0.8333, 0.2231], ["Si", 0.0, 0.0, 0.2231], ["Si", 0.1667, 0.3333, 0.2231], ["Si", 0.3333, 0.6667, 0.2231], ["Si", 0.3333, 0.1667, 0.2231], ["Si", 0.5, 0.5, 0.2231], ["Si", 0.6667, 0.8333, 0.2231], ["Si", 0.5, 1.0, 0.2231], ["Si", 0.6667, 0.3333, 0.2231], ["Si", 0.8333, 0.6667, 0.2231], ["Si", 0.8333, 0.1667, 0.2231], ["C", 0.1667, 0.6667, 0.2371], ["C", 0.3333, 0.0, 0.2371], ["C", 0.1667, 0.1667, 0.2371], ["C", 0.3333, 0.5, 0.2371], ["C", 0.5, 0.8333, 0.2371], ["C", 0.5, 0.3333, 0.2371], ["C", 0.6667, 0.6667, 0.2371], ["C", 0.8333, 0.0, 0.2371], ["C", 0.6667, 0.1667, 0.2371], ["C", 0.8333, 0.5, 0.2371], ["C", 0.0, 0.8333, 0.2371], ["C", 0.0, 0.3333, 0.2371], ["H", 0.1667, 0.6667, 0.2608], ["H", 0.3333, 0.0, 0.2608], ["H", 0.1667, 0.1667, 0.2608], ["H", 0.3333, 0.5, 0.2608], ["H", 0.5, 0.8333, 0.2608], ["H", 0.5, 0.3333, 0.2608], ["H", 0.6667, 0.6667, 0.2608], ["H", 0.8333, 0.0, 0.2608], ["H", 0.6667, 0.1667, 0.2608], ["H", 0.8333, 0.5, 0.2608], ["H", 0.0, 0.8333, 0.2608], ["H", 0.0, 0.3333, 0.2608], ["O", 0.7543, 0.8808, 0.7597], ["O", 0.4385, 0.6886, 0.8618], ["O", 0.7544, 0.4379, 0.7032], ["Ta", 0.799, 0.3141, 0.7241], ["O", 0.969, 0.3105, 0.8979], ["O", 0.8136, 0.6484, 0.6453], ["O", 0.9837, 0.3426, 0.699], ["N", 0.1627, 0.8547, 0.9618], ["N", 0.6469, 0.3301, 0.6449], ["O", 0.7837, 0.3029, 0.8635], ["Ta", 0.4973, 0.6392, 0.9413], ["Ta", 0.67, 0.4774, 0.6683], ["O", 0.9019, 0.0485, 0.6966], ["O", 0.5984, 0.7972, 0.8137], ["Ta", 0.5995, 0.6767, 0.8494], ["O", 0.1647, 0.8126, 0.8475], ["In", 0.3912, 0.8445, 0.8489], ["In", 0.4723, 0.6354, 0.6716], ["O", 0.5049, 0.9856, 0.6429], ["O", 0.5109, 0.8913, 0.7473], ["O", 0.9685, 0.3729, 0.7548], ["O", 0.3244, 0.3771, 0.8041], ["In", 0.8138, 0.9675, 0.8011], ["N", 0.5483, 0.299, 0.8105], ["Ta", 0.0118, 0.2191, 0.6733], ["Ta", 0.1874, 0.1932, 0.824], ["O", 0.2681, 0.6298, 0.7691], ["O", 0.9356, 0.8078, 0.815], ["O", 0.8707, 0.4894, 0.8077], ["Ta", 0.7527, 0.1303, 0.8874], ["O", 0.3454, 0.0269, 0.9134], ["O", 0.5149, 0.316, 0.9122], ["In", 0.1914, 0.866, 0.7983], ["O", 0.8383, 0.1618, 0.9637], ["O", 0.3373, 0.1585, 0.9632], ["Ta", 0.0686, 0.8027, 0.7231], ["O", 0.5421, 0.5057, 0.6979], ["O", 0.6629, 0.1618, 0.9175], ["O", 0.7565, 0.1296, 0.8079], ["Ta", 0.9949, 0.826, 0.8616], ["O", 0.413, 0.3087, 0.7531], ["In", 0.9924, 0.6687, 0.9376], ["O", 0.6587, 0.8112, 0.6431], ["Ta", 0.8596, 0.6373, 0.7901], ["O", 0.5084, 0.607, 0.7656], ["Ta", 0.5166, 0.1803, 0.9386], ["O", 0.6612, 0.59, 0.8148], ["In", 0.7098, 0.9767, 0.7234], ["O", 0.2456, 0.0779, 0.8041], ["O", 0.326, 0.67, 0.6429], ["Ta", 0.1715, 0.6713, 0.67], ["O", 0.6502, 0.8153, 0.9636], ["O", 0.9986, 0.0, 0.9617], ["In", 0.3779, 0.0368, 0.666], ["O", 0.8865, 0.5828, 0.8654], ["O", 0.7906, 0.7991, 0.8615], ["Ta", 0.1792, 0.9941, 0.9326], ["O", 0.0161, 0.1667, 0.8056], ["O", 0.2849, 0.6049, 0.6948], ["O", 0.5056, 0.5034, 0.965], ["O", 0.026, 0.5305, 0.6444], ["O", 0.5134, 0.5002, 0.6427], ["In", 0.8367, 0.8557, 0.6713], ["In", 0.1609, 0.5106, 0.9371], ["In", 0.9989, 0.1826, 0.936], ["O", 0.6821, 0.2435, 0.7573], ["O", 0.192, 0.267, 0.7001], ["O", 0.8631, 0.1819, 0.6444], ["O", 0.1659, 0.3427, 0.9636], ["O", 0.0766, 0.0175, 0.8528], ["O", 0.6331, 0.7872, 0.7001], ["O", 0.1589, 0.3311, 0.6436], ["In", 0.6769, 0.6641, 0.7308], ["O", 0.9998, 0.0163, 0.6448], ["In", 0.3549, 0.3437, 0.8953], ["O", 0.1741, 0.0153, 0.7314], ["In", 0.1557, 0.5126, 0.7318], ["N", 0.8922, 0.7636, 0.7079], ["O", 0.4979, 0.0202, 0.9644], ["In", 0.5631, 0.1212, 0.7942], ["N", 0.0065, 0.8387, 0.9069], ["O", 0.2364, 0.2957, 0.8588], ["O", 0.8266, 0.6825, 0.9623], ["O", 0.6995, 0.1434, 0.7042], ["In", 0.9409, 0.3318, 0.8004], ["In", 0.825, 0.8436, 0.93], ["O", 0.71, 0.536, 0.762], ["O", 0.1117, 0.6069, 0.9003], ["Ta", 0.5036, 0.4235, 0.7871], ["Ta", 0.9875, 0.4697, 0.8717], ["O", 0.0713, 0.4544, 0.8377], ["O", 0.0548, 0.6164, 0.7074], ["N", 0.4034, 0.8947, 0.8032], ["N", 0.0349, 0.7387, 0.765], ["O", 0.5948, 0.9963, 0.8667], ["O", 0.8329, 0.0246, 0.9069], ["O", 0.3138, 0.1545, 0.6421], ["O", 0.6469, 0.3243, 0.9651], ["N", 0.9915, 0.5001, 0.9603], ["Ta", 0.4639, 0.7589, 0.7765], ["Ta", 0.3043, 0.2055, 0.72], ["O", 0.3517, 0.6725, 0.9633], ["O", 0.1805, 0.821, 0.6423], ["O", 0.1714, 0.1649, 0.9174], ["O", 0.4384, 0.1886, 0.6988], ["O", 0.3377, 0.5139, 0.9161], ["In", 0.678, 0.4161, 0.8467], ["O", 0.2379, 0.8579, 0.6943], ["O", 0.6274, 0.6983, 0.9104], ["O", 0.5417, 0.4898, 0.8649]]}, "definitions": "The barrier for holes is the channel's valence edge less the insulator's, and that for electrons is the insulator's conduction edge less the channel's. By our own rule, the glass's valence edge passes over one filled level for every 20 anions, which in oxides usually puts it 0.2 to 0.7 eV under the highest, and with nitrogen can put it further. Its conduction edge passes over up to as many empty levels that are spread over fewer than ten atoms.", "notes_on_the_results": {"known_limit": "Against 12 measured cases on GaN and SiC, ten of this method's conduction edges were within about 0.8 eV, as often high as low. MgO's was about 3 eV too low, and that of an oxide of Al and Ti 1.5 eV too high. So a change in the barrier for electrons between insulators was no better than predicting none. "}, "run_times": ["r²SCAN and HSE06 on the channel's crystal (8 atoms): 8 s on 16 vCPUs (Intel Xeon).", "melt, quench and vibrations of the glass with PET-MAD, 6 runs (105 atoms): 2,092 to 3,277 s each on 4 vCPUs (AMD EPYC).", "r²SCAN relaxation of the glass in the DFT code, 6 runs (105 atoms): 277 to 630 s each on 16 vCPUs (AMD EPYC, Intel Xeon).", "levels of the glass in the DFT code, once with HSE06 and twice with dielectric-dependent PBE0, 6 runs (105 atoms): 252 to 620 s each on 16 vCPUs (AMD EPYC, Intel Xeon).", "melt and quench of the insulator on the channel with PET-MAD, 10 runs (278 atoms): 960 to 1,869 s each on 16 vCPUs (AMD EPYC, Intel Xeon).", "r²SCAN relaxation of the stack in the DFT code, 10 runs (374 atoms): 170 to 599 s each on 16 vCPUs (AMD EPYC, Intel Xeon)."]}